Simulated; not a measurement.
{"formula": "Ti8WGa2", "space_group": "C2/m", "property": "relaxed structure and formation energy", "method": {"name": "r²SCAN", "program": "dft", "known_error": "On alloys and other crystals with few anions or none in our tests, it missed measured formation enthalpies by 0.05 eV per atom and volumes by 1.5% on average. Its competing phases and elements may have used any of our builds. Put on one zero, their energies agreed within 0.13 meV per atom in nine of ten, but about one magnetic run in fifty ended in another state."}, "notes": ["A learned potential took the relaxation's first steps, and DFT finished it. No distortion of lower symmetry was looked for, except any that an order of spins or orbitals brings, so the crystal may be unstable against one.", "The values with spin–orbit coupling rest on a further run, with no atom moved and the spins started along c. All the others leave it out.", "The hull is built from a list of measured and predicted phases of these elements, in the same method. Most of those were relaxed by a learned potential and then loosely by DFT, which in a few left the potential's cell as it was.", "In our tests the cohesive energies of 22 transition metals missed by 0.4 eV per atom on average, and a compound carries its elements' errors in proportion.", "The states at the Fermi level are averaged over about 0.1 eV.", "A label such as Ti1 counts that element's sites, in the structure's order.", "The formation energy is relative to ω-Ti (lower in r²SCAN than its usual form), bcc W and α-Ga.", "Our list of phases has no other structure of this formula, so none was compared.", "r²SCAN can give a metal moments that are too large, or that the real one lacks, and can choose the wrong order."], "values": {"formation_energy_eV_per_atom": -0.207, "energy_above_hull_meV_per_atom": 54, "cohesive_energy_eV_per_atom": 4.85, "band_gap_eV": 0.0, "states_at_fermi_level_per_eV_per_atom": 0.84, "unenhanced_sommerfeld_coefficient_mJ_per_K2_per_mol_of_atoms": 1.98, "density_g_per_cm3": 6.46, "volume_Å3_per_atom": 16.5, "magnetic_order": "antiferromagnetic", "kind_of_order_is_decided_in_this_method": true, "net_moment_μB_per_formula_unit": 0.0, "formation_energy_with_spin_orbit_eV_per_atom": -0.204, "band_gap_with_spin_orbit_eV": 0.0, "states_at_fermi_level_with_spin_orbit_per_eV_per_atom": 0.85, "dimensions_of_bonding": 3, "is_polar": false, "nearest_neighbours_Å": {"Ti–Ga": 2.68, "Ti–Ti": 2.7, "Ti–W": 2.72}, "neighbours": {"Ti1": "1 W at 2.75 Å, 10 Ti at 2.77 to 3.27 Å and 3 Ga (2 at 2.78 and 1 at 2.82 Å)", "Ti2": "10 Ti at 2.70 to 3.23 Å, 3 Ga (1 at 2.72 and 2 at 3.22 Å) and 1 W at 2.74 Å", "Ti3": "2 W at 2.72 Å, 3 Ga (2 at 2.77 and 1 at 2.91 Å) and 9 Ti at 2.80 to 3.23 Å", "Ti4": "2 Ga at 2.68 and 3.20 Å, 10 Ti at 2.70 to 3.27 Å and 2 W at 3.27 Å", "W": "12 Ti (8 at 2.72 to 2.75 and 4 at 3.27 Å) and 2 Ga at 3.11 Å", "Ga": "11 Ti at 2.68 to 3.22 Å and 1 W at 3.11 Å"}, "shortest_distances_of_other_pairs_Å": {"Ga–Ga": 3.38}, "lowest_mixture_of_other_formulas": [{"formula": "Ti3Ga", "space_group": "P6_3/mmc", "share_of_atoms": 0.727, "formation_energy_eV_per_atom": -0.346, "structure_is_from": "the Materials Project"}, {"formula": "Ti", "share_of_atoms": 0.159}, {"formula": "TiW4", "space_group": "R-3m", "share_of_atoms": 0.114, "formation_energy_eV_per_atom": -0.085, "structure_is_from": "our own calculations"}], "energy_above_that_mixture_meV_per_atom": 54}, "structure": {"cell": {"a": 13.207, "b": 4.53, "c": 7.162, "beta": 122.13}, "sites": [["Ti", "4i", 0.0908, 0, 0.4454], ["Ti", "4i", 0.1768, 0, 0.9081], ["Ti", "4i", 0.3686, 0, 0.8222], ["Ti", "4i", 0.4493, 0, 0.2709], ["W", "2a", 0, 0, 0], ["Ga", "4i", 0.2727, 0, 0.3512]], "relaxed_in": "r²SCAN", "before_relaxation": {"source": "a calculated one from the Alexandria database", "space_group": "C2/m", "cell": {"a": 13.075, "b": 4.611, "c": 7.178, "beta": 122.96}, "sites": [["Ti", "4i", 0.0896, 0, 0.4468], ["Ti", "4i", 0.1742, 0, 0.9078], ["Ti", "4i", 0.3683, 0, 0.8189], ["Ti", "4i", 0.4463, 0, 0.2665], ["W", "2a", 0, 0, 0], ["Ga", "4i", 0.2721, 0, 0.3543]]}}, "run_times": {"relaxation_and_ground_state": ["The learned potential PET-MAD, first guess at the structure, which DFT may not use (11 atoms): 14 s on 4 vCPUs (AMD EPYC).", "r²SCAN single point, 3 runs (11 atoms): from 13 s (192 k-points, light settings) to 26 s (48 k-points, spin-polarised) on 4 vCPUs (AMD EPYC), summing to 60 s.", "r²SCAN single point, 30 runs (spin-polarised): from 8 s (11 atoms, 200 k-points, light settings) to 76 s (22 atoms, 288 k-points) on 16 vCPUs (AMD EPYC), summing to 13 min.", "r²SCAN relaxation, 6 runs (spin-polarised): from 52 s (11 atoms, 216 k-points, 11 steps) to 97 s (22 atoms, 120 k-points, 8 steps) on 16 vCPUs (AMD EPYC), summing to 6.7 min.", "r²SCAN single point, 2 runs (11 atoms, 192 k-points, spin-polarised, light settings): 2.6 to 3.0 min each on 16 vCPUs (AMD EPYC).", "r²SCAN single point with band energies (22 atoms, 288 k-points, bands at 189 k-points, spin-polarised): 2.1 min on 16 vCPUs (AMD EPYC).", "r²SCAN single point with density of states (22 atoms, 72 k-points, 576-point k-mesh for the density of states, spin-polarised): 53 s on 16 vCPUs (AMD EPYC).", "r²SCAN+SOC single point with density of states (22 atoms, 72 k-points, 576-point k-mesh for the density of states): 4.1 min on 16 vCPUs (AMD EPYC).", "Together these used 8.9 vCPU-hours."]}}